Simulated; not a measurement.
{"formula": "Co3B7O13Br", "space_group": "F222", "property": "electric field gradients and quadrupole couplings", "method": {"name": "r²SCAN+U (U = 2.3 eV on Co)", "program": "dft", "known_error": "In our tests on 74 crystals, none a known magnet or with a U, 83 quadrupole couplings lay typically 10% from the measured ones, but small ones can be far off, and in four salts with nearly degenerate d orbitals Fe's Mössbauer splittings were mostly 1.6 to 3 times too large."}, "notes": ["The gradients are for atoms at rest. Vzz is the tensor's principal value of largest size. A coupling is the size of eQVzz/h, for the isotope's tabulated quadrupole moment Q (Stone, IAEA, INDC(NDS)-0833, 2021). A site's number counts its element's sites in the structure's order.", "The gradients are those of the magnetic state, whose order, uneven filling of the orbitals or slight distortion can give a site a gradient or an asymmetry that the structure's symmetry forbids. Where it makes a site's atoms differ, the largest is given. An NQR line leaves out the hyperfine field of that order, which would split it.", "The remaining notes are on the crystal's structure and ground state.", "In our tests on oxides, the gap in r²SCAN with a U missed measured ones by 0.5 eV on average, and was about as often too wide as too narrow.", "r²SCAN+U can choose the wrong magnetic order, or give one to a crystal that really has none.", "With a U, an order of the d orbitals can distort a crystal far more than it really does."], "caution": "The crystal's structure or ground state is in some doubt; see the notes after the results.", "structure": {"cell": {"a": 12.067, "b": 12.085, "c": 12.095}, "sites": [["Co", "8e", 0.2411, 0, 0], ["Co", "8f", 0, 0.2646, 0], ["Co", "8g", 0, 0, 0.242], ["B", "8h", 0.25, 0.25, 0.0002], ["B", "8i", 0.25, 0.5004, 0.25], ["B", "8j", 0.0003, 0.25, 0.25], ["B", "16k", 0.17, 0.1693, 0.33], ["B", "16k", 0.1695, 0.1704, 0.8304], ["O", "4c", 0.25, 0.25, 0.25], ["O", "4d", 0.25, 0.25, 0.75], ["O", "16k", 0.0697, 0.1532, 0.7694], ["O", "16k", 0.0702, 0.2304, 0.3469], ["O", "16k", 0.1528, 0.0695, 0.269], ["O", "16k", 0.1525, 0.2311, 0.9304], ["O", "16k", 0.2304, 0.0702, 0.847], ["O", "16k", 0.2309, 0.1525, 0.4301], ["Br", "4a", 0, 0, 0], ["Br", "4b", 0, 0, 0.5]], "relaxed_in": "r²SCAN+U (U = 2.3 eV on Co)", "starting_structure": "a calculated one from the Materials Cloud three-dimensional crystals database, as copied in the data set Massive Atomic Diversity"}, "values": {"sites": {"Co1": {"Vzz_1e21_V_per_m2": 11.8, "asymmetry": 0.18, "isotope": "59Co", "quadrupole_coupling_size_MHz": 119, "highest_NQR_line_MHz": 25.5}, "Co2": {"Vzz_1e21_V_per_m2": 11.3, "asymmetry": 0.31, "isotope": "59Co", "quadrupole_coupling_size_MHz": 115, "highest_NQR_line_MHz": 24.3}, "Co3": {"Vzz_1e21_V_per_m2": 11.8, "asymmetry": 0.16, "isotope": "59Co", "quadrupole_coupling_size_MHz": 120, "highest_NQR_line_MHz": 25.6}, "B1": {"Vzz_1e21_V_per_m2": -0.097, "asymmetry": 0.24, "isotope": "11B", "quadrupole_coupling_size_MHz": 0.095, "highest_NQR_line_MHz": 0.048}, "B2": {"Vzz_1e21_V_per_m2": -0.094, "asymmetry": 0.66, "isotope": "11B", "quadrupole_coupling_size_MHz": 0.092, "highest_NQR_line_MHz": 0.049}, "B3": {"Vzz_1e21_V_per_m2": -0.084, "asymmetry": 0.11, "isotope": "11B", "quadrupole_coupling_size_MHz": 0.082, "highest_NQR_line_MHz": 0.041}, "B4": {"Vzz_1e21_V_per_m2": 1.37, "asymmetry": 0.01, "isotope": "11B", "quadrupole_coupling_size_MHz": 1.35, "highest_NQR_line_MHz": 0.674}, "B5": {"Vzz_1e21_V_per_m2": 1.37, "asymmetry": 0.02, "isotope": "11B", "quadrupole_coupling_size_MHz": 1.34, "highest_NQR_line_MHz": 0.672}, "O1": {"Vzz_1e21_V_per_m2": 0.23, "asymmetry": 0.57, "isotope": "17O", "quadrupole_coupling_size_MHz": 0.142, "highest_NQR_line_MHz": 0.04}, "O2": {"Vzz_1e21_V_per_m2": -0.23, "asymmetry": 0.47, "isotope": "17O", "quadrupole_coupling_size_MHz": 0.14, "highest_NQR_line_MHz": 0.04}, "O3": {"Vzz_1e21_V_per_m2": -9.93, "asymmetry": 0.52, "isotope": "17O", "quadrupole_coupling_size_MHz": 6.14, "highest_NQR_line_MHz": 1.76}, "O4": {"Vzz_1e21_V_per_m2": -9.9, "asymmetry": 0.52, "isotope": "17O", "quadrupole_coupling_size_MHz": 6.13, "highest_NQR_line_MHz": 1.75}, "O5": {"Vzz_1e21_V_per_m2": -9.82, "asymmetry": 0.52, "isotope": "17O", "quadrupole_coupling_size_MHz": 6.08, "highest_NQR_line_MHz": 1.74}, "O6": {"Vzz_1e21_V_per_m2": -9.74, "asymmetry": 0.55, "isotope": "17O", "quadrupole_coupling_size_MHz": 6.03, "highest_NQR_line_MHz": 1.72}, "O7": {"Vzz_1e21_V_per_m2": -9.9, "asymmetry": 0.54, "isotope": "17O", "quadrupole_coupling_size_MHz": 6.13, "highest_NQR_line_MHz": 1.75}, "O8": {"Vzz_1e21_V_per_m2": -9.79, "asymmetry": 0.54, "isotope": "17O", "quadrupole_coupling_size_MHz": 6.06, "highest_NQR_line_MHz": 1.73}, "Br1": {"Vzz_1e21_V_per_m2": -9.58, "asymmetry": 0.17, "Vzz_axis": "along b (towards a neighbouring Co)", "isotope": "79Br", "quadrupole_coupling_size_MHz": 71.5, "highest_NQR_line_MHz": 35.9}, "Br2": {"Vzz_1e21_V_per_m2": 9.86, "asymmetry": 0.12, "Vzz_axis": "along b (towards a neighbouring Co)", "isotope": "79Br", "quadrupole_coupling_size_MHz": 73.6, "highest_NQR_line_MHz": 36.9}}}, "ground_state": {"method": "r²SCAN+U", "program": "dft", "energy_above_hull_meV_per_atom": 9, "magnetic_order": "antiferromagnetic"}, "notes_on_the_results": {"notes": ["By Löwdin's projections, Br1's p orbital along the axis of Vzz holds 1.92 electrons, and the two across it 1.86 each on average; Br2's p orbital along the axis of Vzz holds 1.84 electrons, and the two across it 1.90 each on average. These counts move charge from anions to cations, so they compare only between sites with like neighbours, and to about 0.03 electron. In our tests an imbalance of under 0.2 electron followed the gradient poorly.", "The remaining notes are on the crystal's structure and ground state.", "The crystal's relaxation began in space group F-43c with 48 atoms in the primitive cell, and didn't keep that symmetry.", "The crystal lies 9 meV per atom above another structure of this formula, in space group Pca2_1.", "The electrons with a U may settle in several states, and this is the lowest that a search found in this cell."]}, "run_times": {"this_property": ["r²SCAN+U single point with electric field gradients (48 atoms, 5×5×5 k-mesh, spin-polarised): 4.0 min on 16 vCPUs (AMD EPYC).", "r²SCAN+U single point (48 atoms, 5×5×5 k-mesh, spin-polarised): 6.1 min on 16 vCPUs (AMD EPYC).", "Together these used 2.7 vCPU-hours."]}}